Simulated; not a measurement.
{"formula": "C6H24N4O8", "space_group": "P-1", "property": "electric field gradients and quadrupole couplings", "method": {"name": "r²SCAN+rVV10", "program": "dft", "known_error": "In our tests on 74 crystals, 83 quadrupole couplings of various elements lay typically 10% from the measured ones, and within 25% four times in five, though small ones can be far off."}, "notes": ["The gradients are for atoms at rest. Vzz is the tensor's principal value of largest size. A coupling is the size of eQVzz/h, for the isotope's tabulated quadrupole moment Q (Stone, IAEA, INDC(NDS)-0833, 2021). A site's number counts its element's sites in the structure's order.", "Our tests had no ²H, and no ¹⁴N in a molecule. Where water or a CH₃, NH₃ or NH₄ group turns, a measured coupling is an average, and can be far smaller.", "The remaining notes are on the crystal's structure and ground state.", "In a crystal of molecules, the gap in r²SCAN+rVV10 was typically 35 to 45% narrower than by G₀W₀ in our tests."], "caution": "Some of these results are doubtful; see the notes after them.", "values": {"sites": {"C1": {"Vzz_1e21_V_per_m2": -2.16, "asymmetry": 0.88}, "C2": {"Vzz_1e21_V_per_m2": 3.46, "asymmetry": 0.31}, "C3": {"Vzz_1e21_V_per_m2": 3.36, "asymmetry": 0.33}, "H1": {"Vzz_1e21_V_per_m2": 3.07, "asymmetry": 0.15, "isotope": "2H", "quadrupole_coupling_size_MHz": 0.212, "highest_NQR_line_MHz": 0.168}, "H2": {"Vzz_1e21_V_per_m2": 2.63, "asymmetry": 0.07, "isotope": "2H", "quadrupole_coupling_size_MHz": 0.182, "highest_NQR_line_MHz": 0.14}, "H3": {"Vzz_1e21_V_per_m2": 2.94, "asymmetry": 0.17, "isotope": "2H", "quadrupole_coupling_size_MHz": 0.203, "highest_NQR_line_MHz": 0.161}, "H4": {"Vzz_1e21_V_per_m2": 2.99, "asymmetry": 0.13, "isotope": "2H", "quadrupole_coupling_size_MHz": 0.207, "highest_NQR_line_MHz": 0.162}, "H5": {"Vzz_1e21_V_per_m2": 2.64, "asymmetry": 0.06, "isotope": "2H", "quadrupole_coupling_size_MHz": 0.182, "highest_NQR_line_MHz": 0.139}, "H6": {"Vzz_1e21_V_per_m2": 2.68, "asymmetry": 0.06, "isotope": "2H", "quadrupole_coupling_size_MHz": 0.185, "highest_NQR_line_MHz": 0.142}, "H7": {"Vzz_1e21_V_per_m2": 3.17, "asymmetry": 0.11, "isotope": "2H", "quadrupole_coupling_size_MHz": 0.219, "highest_NQR_line_MHz": 0.17}, "H8": {"Vzz_1e21_V_per_m2": 2.68, "asymmetry": 0.12, "isotope": "2H", "quadrupole_coupling_size_MHz": 0.185, "highest_NQR_line_MHz": 0.145}, "H9": {"Vzz_1e21_V_per_m2": 3.1, "asymmetry": 0.16, "isotope": "2H", "quadrupole_coupling_size_MHz": 0.214, "highest_NQR_line_MHz": 0.169}, "H10": {"Vzz_1e21_V_per_m2": 2.64, "asymmetry": 0.08, "isotope": "2H", "quadrupole_coupling_size_MHz": 0.182, "highest_NQR_line_MHz": 0.14}, "H11": {"Vzz_1e21_V_per_m2": 2.97, "asymmetry": 0.19, "isotope": "2H", "quadrupole_coupling_size_MHz": 0.205, "highest_NQR_line_MHz": 0.164}, "H12": {"Vzz_1e21_V_per_m2": 3.23, "asymmetry": 0.13, "isotope": "2H", "quadrupole_coupling_size_MHz": 0.223, "highest_NQR_line_MHz": 0.175}, "O1": {"Vzz_1e21_V_per_m2": 15.7, "asymmetry": 0.99, "isotope": "17O", "quadrupole_coupling_size_MHz": 9.69, "highest_NQR_line_MHz": 2.57}, "O2": {"Vzz_1e21_V_per_m2": -12.3, "asymmetry": 0.8, "isotope": "17O", "quadrupole_coupling_size_MHz": 7.59, "highest_NQR_line_MHz": 2.07}, "O3": {"Vzz_1e21_V_per_m2": -11.3, "asymmetry": 0.86, "isotope": "17O", "quadrupole_coupling_size_MHz": 7.0, "highest_NQR_line_MHz": 1.89}, "O4": {"Vzz_1e21_V_per_m2": 16.0, "asymmetry": 0.95, "isotope": "17O", "quadrupole_coupling_size_MHz": 9.9, "highest_NQR_line_MHz": 2.64}, "N1": {"Vzz_1e21_V_per_m2": -11.2, "asymmetry": 0.63, "Vzz_axis": "at 62° to the line to its nearest atom, an H", "isotope": "14N", "quadrupole_coupling_size_MHz": 5.52, "highest_NQR_line_MHz": 5.01}, "N2": {"Vzz_1e21_V_per_m2": -11.2, "asymmetry": 0.63, "Vzz_axis": "at 63° to the line to its nearest atom, an H", "isotope": "14N", "quadrupole_coupling_size_MHz": 5.51, "highest_NQR_line_MHz": 5.01}}}, "structure": {"cell": {"a": 6.152, "b": 6.864, "c": 8.167, "alpha": 71.64, "beta": 74.62, "gamma": 84.75}, "sites": [["C", "2i", 0.0311, 0.4756, 0.1711], ["C", "2i", 0.1803, 0.6319, 0.694], ["C", "2i", 0.1931, 0.5191, 0.2676], ["H", "2i", 0.0996, 0.7644, -0.0082], ["H", "2i", 0.1013, 0.6071, 0.356], ["H", "2i", 0.155, 0.9268, 0.6466], ["H", "2i", 0.1742, 0.1399, 0.8294], ["H", "2i", 0.2485, 0.3726, 0.3484], ["H", "2i", 0.2543, 0.5358, 0.6084], ["H", "2i", 0.2417, 0.9266, 0.3639], ["H", "2i", 0.2408, 0.1023, 0.1811], ["H", "2i", 0.308, 0.3984, -0.0035], ["H", "2i", 0.3064, 0.6441, 0.7629], ["H", "2i", 0.3662, 0.7703, 0.1588], ["H", "2i", 0.3992, 0.0179, 0.7773], ["O", "2i", 0.1287, 0.8283, 0.5878], ["O", "2i", 0.2362, 0.0214, 0.7865], ["O", "2i", 0.3179, 0.9727, 0.2359], ["O", "2i", 0.3818, 0.6313, 0.1449], ["N", "2i", 0.0381, 0.3258, 0.9369], ["N", "2i", 0.1505, 0.3426, 0.0651]], "relaxed_in": "r²SCAN+rVV10", "starting_structure": "a measured one from the Crystallography Open Database"}, "ground_state": {"method": "r²SCAN+rVV10", "program": "dft", "energy_above_hull_meV_per_atom": 176, "magnetic_order": "none"}, "notes_on_the_results": {"notes": ["By Löwdin's projections, N1's p orbital along the axis of Vzz holds 1.69 electrons, and the two across it 1.14 each on average; N2's p orbital along the axis of Vzz holds 1.68 electrons, and the two across it 1.14 each on average. These counts move charge from anions to cations, so they compare only between sites with like neighbours, and to about 0.03 electron. In our tests such counts followed large changes of a gradient, but not always those of about 10%.", "Where the asymmetry is near 1, Vzz's sign and axis say little.", "The remaining notes are on the crystal's structure and ground state.", "Its volume ends 7% smaller than in the measured structure from which it began. The calculation leaves out thermal and zero-point expansion."]}, "run_times": {"this_property": ["r²SCAN+rVV10 single point with electric field gradients (42 atoms, 144 k-points): 16 s on 16 vCPUs (AMD EPYC).", "r²SCAN+rVV10 single point (42 atoms, 144 k-points): 20 s on 16 vCPUs (AMD EPYC).", "Together these used 9.6 vCPU-minutes."]}}